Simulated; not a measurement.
{"formula": "MgBeSn2As4", "space_group": "I-4", "property": "effective masses", "method": {"name": "r²SCAN+rVV10 without spin–orbit coupling or phonons, as the bare bands' conductivity masses, averaged over each edge's carriers at 300 K", "program": "The DFT code and BoltzTraP2 26.3.1", "known_error": "In our tests against HSE06 with spin–orbit coupling, r²SCAN's mean masses were 8% off for the electrons of 12 semiconductors and 13% off for the holes of nine, which were mostly too light."}, "notes": ["A carrier's mass is the harmonic mean over directions.", "The distance to the next band is the least at one k-point, among the states within 0.1 eV of the edge.", "Spin–orbit coupling on its heavy atoms can change the masses markedly.", "Spin–orbit coupling splits a degenerate valence top, and can make the holes' density-of-states mass lighter.", "The remaining notes are on the crystal's structure and ground state.", "With spin–orbit coupling a gap in r²SCAN+rVV10 is usually too narrow, so it needn't be nearer the real one than the gap without."], "caution": "The crystal's structure or ground state is in some doubt; see the notes after the results.", "structure": {"cell": {"a": 5.788, "c": 11.727}, "sites": [["Mg", "2a", 0, 0, 0], ["Be", "2c", 0, 0.5, 0.25], ["Sn", "2b", 0, 0, 0.5], ["Sn", "2d", 0, 0.5, 0.75], ["As", "8g", 0.2216, 0.2729, 0.1341]], "relaxed_in": "r²SCAN+rVV10", "starting_structure": "a calculated one from the Open Quantum Materials Database"}, "values": {"electron_mass_mₑ": 0.2, "electron_masses_by_direction_mₑ": {"in the ab plane": 0.17, "along c": 0.29}, "electron_density_of_states_mass_mₑ": 0.32, "effective_density_of_conduction_states_at_300_K_per_cm3": 4.6e+18, "conduction_bottom_at": "Γ", "distance_to_the_next_conduction_band_eV": 0.42, "hole_mass_mₑ": 0.4, "hole_masses_by_direction_mₑ": {"in the ab plane": 0.38, "along c": 0.47}, "hole_density_of_states_mass_mₑ": 1.0, "effective_density_of_valence_states_at_300_K_per_cm3": 2.6e+19, "valence_top_at": "Γ", "distance_to_the_next_valence_band_eV": 0.0}, "ground_state": {"method": "r²SCAN+rVV10", "program": "dft", "energy_above_hull_meV_per_atom": 23, "magnetic_order": "none"}, "notes_on_the_results": {"notes": ["Two bands meet at the valence top.", "The remaining notes are on the crystal's structure and ground state.", "At its size, the gap in r²SCAN+rVV10 is typically 20 to 40% too narrow, by our tests, and can be under half the real one."]}, "run_times": {"this_property": ["r²SCAN+rVV10 single point with band energies (8 atoms, 128 k-points, bands at 39 k-points): 22 s on 4 vCPUs (AMD EPYC).", "r²SCAN+rVV10 single point with band energies, 5 runs (8 atoms, 128 k-points): from 13 s (bands at 261 k-points) to 42 s (bands at 320 k-points) on 16 vCPUs, summing to 2.0 min.", "BoltzTraP2, band interpolation and Boltzmann transport (8 atoms, 5 bands, 725 irreducible k-points): 21 s on 4 vCPUs (AMD EPYC).", "Together these used 35 vCPU-minutes."]}}